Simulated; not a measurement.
{"what": "Modifying a surface, as before an etch: added H, on bare AlN(10-10)", "coverage": "18 H atoms in the cell, which is 19.4 per nm², or 3 for each (1×1) cell of the unreconstructed face", "series": "The coverage changes, through 2, 4, 6, 8, 12 and 18 in the cell.", "method": "Plane-wave PAW DFT in our DFT code, with a smooth cutoff centred on 570 eV, a Γ-centred 2×2 mesh, a dipole correction, and Gaussian smearing of 0.02 eV, extrapolated to zero. Slabs and gases were relaxed in r²SCAN+rVV10. RPBE, rev-vdW-DF2 and HSE06 are single points on the r²SCAN+rVV10 structures and lattice, and of those only rev-vdW-DF2 has dispersion. The cell keeps the untreated lattice, so a modified layer can be strained. Energies have no zero-point, thermal or spin–orbit terms, and none is a barrier. Each slab's energy had a search for lower electronic states, spin-polarised ones included (a lighter one in HSE06). Each gas is the lowest of a few shapes, in each functional's own lowest spin, which needn't be the measured ground state.", "starting_surface": "Al₄₈N₄₈, over 92.6 Å². The slab was cut from the bulk crystal, with 4 bilayers and a bare, relaxed back. The lowest 2 are held.", "search": "Basin hopping with short anneals, on the learned potentials PET-MAD-XS and PET-MAD-S (1.6), which have no spin, tried 22,999 structures, with the added atoms on the surface, in its bonds and beneath it. From the lowest, 400 more were tried on another learned potential. In at least one round the lowest there didn't count, as part of its layer had come off or stood too high. The lowest structures on like materials and with other added elements were also tried here, first on a learned potential. The surface's own atoms could move, but none was added or lost. A structure didn't count if a molecule had come off (but for a hydride that hydrogen bonds hold), if two like added atoms had bonded, if one lay among the held atoms, or if it stood over 6 Å above the starting top. DFT calculated 20 of them and relaxed 8, with PET-MAD-S choosing the optimiser's steps. DFT ranked them without spin, apart from the few that had a search for lower states, and then tried 3 of the others again with spin. The lowest in this cell needn't be the real surface's form, nor one that it can reach.", "known_errors": "This surface's values haven't been checked against measurements. On elemental metals, r²SCAN+rVV10 overbound 14 measured adatoms by a mean 12% of their bonds (0.41 eV), and RPBE erred by 5%. Against nine measured enthalpies of reactions among main-group gases, the bare electronic energies were off by a mean 2% (0.16 eV) in r²SCAN+rVV10, 8% in RPBE, 5% in rev-vdW-DF2 and 2% in HSE06. Against four of tungsten's fluorides, which also lack spin–orbit coupling, r²SCAN+rVV10 overbound by a mean 7% (0.9 eV). Removal energies haven't been checked against measurements, and aren't etch rates. They can jump by several eV between coverages, with how well the hole heals. Of about 1,600 whose remaining atoms another calculation also reached, a fifth were over 10% lower with the rest in its lowest known form. RPBE's removal energies can be far below the others'. In one test each on Si, TiN and HfO₂, relaxing the slabs in RPBE at its own volume raised them by 1, 5 and 19% (up to 0.65 eV), which closed under a fifth of that difference. A second search, twice as hard and from another seed, ended over 0.05 eV a cell above or below the first in 3 of 78 plain overlayers, and in 33 of 76 rebuilt layers. Those 33 differed by a median 3% of the mean reaction energy (0.04 eV), and four by over 10%. On the same structures and one k-point, VASP differed from our DFT code by a mean 0.7% in both 173 reaction energies (0.01 eV) and 100 removal energies (0.03 eV). Lower structures can still have been missed. A rebuilt layer's shift of levels depends on the structure that its search ended in, which all the methods share. In 76 such layers a second search moved it by a mean 22% (0.24 eV) in r²SCAN+rVV10, and by up to 2 eV, with a change of sign. It moved 78 plain overlayers' shifts by a mean 4%, and seven of those by 0.05 to 0.5 eV.", "lowest_structure_in_r²SCAN+rVV10": "Back bonds broken in the cell: 4. Added atoms that lie beneath a neighbour, other than H on N, O or a halogen: 2. Atoms other than H, N, O, S and halogens that lie over 1.2 Å from the starting places that they best match: 1 Al (up to 2.9 Å; 1 lifted by over 1.5 Å, and at most 2.2).", "reaction_energies_eV (negative is downhill)": [{"reaction": "1/2 H₂(g) → H(surface)", "mean_from_the_starting_surface": {"r²SCAN+rVV10": -0.4, "RPBE": -0.27, "rev-vdW-DF2": -0.35, "HSE06": -0.4}, "methods_on_its_sign": "they agree", "mean_from_12_to_18_in_the_cell": {"r²SCAN+rVV10": 0.5, "RPBE": 0.56, "rev-vdW-DF2": 0.5, "HSE06": 0.49}}, {"reaction": "H(g) → H(surface)", "mean_from_the_starting_surface": {"r²SCAN+rVV10": -2.73, "RPBE": -2.56, "rev-vdW-DF2": -2.78, "HSE06": -2.67}, "methods_on_its_sign": "they agree"}], "taking_off_an_atom": {"about": "The energy to take one atom of the surface into the gas, alone or with ligands from within 5 Å. PET-MAD-S ranked up to 12 unlike atoms that have enough within that reach, mostly with only their own and the nearest others, and DFT relaxed what the easiest of those left behind. That had no further search, so each value is an upper bound on its reaction's energy in this cell. A lone atom was taken from a modified site. Bonds and moves are net changes, since a like atom can drop into the hole. Only these products were tried.", "from_this_surface": [{"leaves_as": "NH₃(g)", "its_unpaired_electrons_in_r²SCAN+rVV10": 0, "energy_eV": {"r²SCAN+rVV10": 1.01, "RPBE": 0.09, "rev-vdW-DF2": 0.82, "HSE06": 0.69}, "methods_on_the_sign": "they agree", "bonds_cut": {"N–H": 1, "Al–N": 1}, "net_bonds_gained_by_the_rest": {"Al–H": -1}, "its_ligands": "It had 2 of its 3 ligands, and took 1 from other atoms.", "atoms_tried": 4, "largest_move_of_the_rest_Å": 1.15}]}, "the_modified_layer": {"about": "All in r²SCAN+rVV10, as means over each group. For the surface's own atoms, two numbers are the values before and after the modification. Bonds are judged by distance. A back bond joins two of the starting surface's atoms, other than H and terminal groups, and counts as broken once it's 25% longer or another atom has gone into it. ICOHP (more negative for a stronger covalent bond, and not a bond energy) and the bond order ICOBI come from our DFT code's own, still provisional projection, and compare only between bonds of the same elements. Bader's charges are left out where their basins are in doubt. Löwdin's depend on the projection, and show only trends.", "added_atoms": [{"atoms": "9 H, bonded to 1 N", "height_over_those_Å": 0.77, "Bader_charge_e": 0.38, "Löwdin_charge_e": 0.31, "H–N": {"length_Å": 1.024, "ICOHP_eV": -8.79, "ICOBI": 0.85}}, {"atoms": "6 H, bonded to 1 Al", "height_over_those_Å": 1.52, "Bader_charge_e": -0.76, "Löwdin_charge_e": -0.21, "H–Al": {"length_Å": 1.591, "ICOHP_eV": -5.61, "ICOBI": 0.84}}, {"atoms": "2 H, bonded to 2 Al, with at least one of those over 0.6 Å above it", "height_over_those_Å": 0.46, "Bader_charge_e": -0.81, "Löwdin_charge_e": -0.25, "H–Al": {"length_Å": 1.76, "range_Å": [1.63, 1.89], "ICOHP_eV": -3.18, "ICOBI": 0.4}}, {"atoms": "1 H, bonded to 2 Al", "height_over_those_Å": 0.16, "Bader_charge_e": -0.84, "Löwdin_charge_e": -0.23, "H–Al": {"length_Å": 1.686, "ICOHP_eV": -3.53, "ICOBI": 0.39}}], "lowest_and_highest_added_atom_over_the_starting_top_Å": [-0.61, 3.53], "mean_distance_to_the_nearest_like_added_atom_Å": {"H": 2.16}, "the_surface's_atoms": [{"atoms": "5 Al, bonded to 1 H of the added atoms", "rise_Å": 0.3, "Bader_charge_e": [2.43, 2.45], "change_of_Löwdin_charge_e": -0.23, "back_bonds_an_atom": {"before": 3.0, "kept": 3.0}, "kept_back_bonds": {"to": "N", "length_Å": [1.81, 1.897], "ICOHP_eV": [-6.41, -5.21], "ICOBI": [0.776, 0.587]}}, {"atoms": "2 Al, bonded to 2 H of the added atoms", "rise_Å": 0.0, "Bader_charge_e": [2.5, 2.48], "change_of_Löwdin_charge_e": -0.09, "back_bonds_an_atom": {"before": 4.0, "kept": 3.0, "broken": 1.0}, "kept_back_bonds": {"to": "N", "length_Å": [1.895, 1.906], "ICOHP_eV": [-5.48, -5.45], "ICOBI": [0.582, 0.586]}}, {"atoms": "1 lifted Al, bonded to 3 H of the added atoms", "rise_Å": 2.22, "Bader_charge_e": [2.43, 2.37], "change_of_Löwdin_charge_e": -0.36, "back_bonds_an_atom": {"before": 3.0, "kept": 1.0, "broken": 2.0}, "kept_back_bonds": {"to": "N", "length_Å": [1.76, 1.874], "ICOHP_eV": [-7.38, -5.66], "ICOBI": [0.972, 0.694]}}, {"atoms": "7 N, bonded to 1 H of the added atoms", "rise_Å": -0.03, "Bader_charge_e": [-2.45, -2.08], "change_of_Löwdin_charge_e": 0.09, "back_bonds_an_atom": {"before": 3.3, "kept": 3.0, "broken": 0.3}, "kept_back_bonds": {"to": "Al", "length_Å": [1.829, 1.885], "ICOHP_eV": [-6.42, -5.5], "ICOBI": [0.737, 0.586]}}, {"atoms": "1 lifted N, bonded to 2 H of the added atoms", "rise_Å": 1.65, "Bader_charge_e": [-2.42, -1.51], "change_of_Löwdin_charge_e": 0.12, "back_bonds_an_atom": {"before": 3.0, "kept": 1.0, "broken": 2.0}, "kept_back_bonds": {"to": "Al", "length_Å": [1.76, 1.874], "ICOHP_eV": [-7.38, -5.66], "ICOBI": [0.972, 0.694]}}], "broken_back_bonds_in_the_cell": 4}, "levels_eV": {"about": "The edges are the highest filled and lowest empty levels on the mesh, from the vacuum over the top face. The whole slab's are often states of its untreated back, so the upper half's take only levels with a third or more of their weight above about the starting slab's middle, and can jump by 1 eV or more as a level crosses that share. They are a thin slab's, which may be surface states, and aren't the bulk's ionisation energy or electron affinity.", "edges": {"r²SCAN+rVV10": {"before": {"whole_slab": [-5.83, -2.68], "upper_half": [-5.83, -2.68]}, "after": {"whole_slab": [-6.9, -3.79], "upper_half": [-6.9, "none near the gap"]}}, "HSE06": {"before": {"whole_slab": [-6.3, -2.43], "upper_half": [-6.3, -2.43]}, "after": {"whole_slab": [-7.49, -3.61], "upper_half": [-7.49, "none near the gap"]}}}, "rise_of_the_vacuum_level_over_the_held_atoms'_potential": {"r²SCAN+rVV10": 1.24, "RPBE": 1.26, "rev-vdW-DF2": 1.09, "HSE06": 1.31}}, "other_structures": {"others_that_r²SCAN+rVV10_relaxed_to_within_0.01_to_0.2_eV_a_cell": 2, "some_with_other_sites_or_bonds (which needn't be the next lowest)": [{"r²SCAN+rVV10_energy_above_this_one_eV_a_cell": 2.65, "added_atoms": "9 H bonded to 1 Al; 9 H bonded to 1 N. Broken bonds of the surface's own: 3."}]}, "structure": {"about": "Relaxed in r²SCAN+rVV10, in Cartesian Å, and without its 48 deepest atoms.", "cell": [[10.556, 0.0, 0.0], [-4.685, 8.773, 0.0], [0.0, 0.0, 28.0]], "added": ["H 4.10 2.20 14.39", "H 6.12 0.13 12.93", "H 0.01 8.15 12.93", "H 3.04 4.19 12.57", "H 5.95 5.43 12.47", "H 0.39 2.46 12.47", "H 8.25 0.98 12.47", "H -1.88 6.85 12.47", "H 2.99 1.74 11.95", "H 5.10 2.87 11.95", "H -0.86 4.89 11.80", "H 4.63 7.82 11.80", "H 1.85 6.42 11.79", "H 7.02 3.43 11.78", "H 1.46 0.46 11.78", "H 6.21 0.18 10.61", "H -0.07 8.10 10.61", "H 4.41 1.62 10.25"], "others": ["Al 4.33 1.78 12.88", "N 5.19 0.16 12.51", "Al 2.93 4.40 11.00", "Al 0.23 2.90 10.95", "Al 5.68 5.81 10.95", "Al 8.10 1.47 10.95", "Al -2.20 7.25 10.95", "N -0.68 4.58 10.84", "N 4.79 7.50 10.84", "N 2.02 6.10 10.84", "N 7.19 3.12 10.82", "N 1.62 0.15 10.82", "Al 5.45 2.94 10.10", "Al 2.74 1.50 10.09", "N 1.86 3.16 10.03", "N 4.55 4.60 10.03", "N 7.30 6.04 9.99", "N -0.86 1.68 9.99", "Al 0.38 5.86 9.99", "Al 3.13 7.33 9.99", "N 7.02 0.25 9.98", "N -0.59 7.47 9.98", "Al -2.34 4.41 9.97", "Al 10.54 0.01 9.97", "N 5.75 2.44 8.25", "N 2.99 0.96 8.24", "Al 4.30 5.11 8.23", "Al 1.58 3.65 8.23", "N 0.67 5.33 8.22", "N 3.41 6.79 8.22", "Al 7.03 6.58 8.21", "Al -1.17 2.20 8.21", "Al 6.63 0.77 8.20", "Al -0.80 8.08 8.20", "N -2.06 3.88 8.20", "N 6.14 8.25 8.20", "Al 4.10 2.21 7.35", "Al 6.84 3.67 7.33", "Al 1.36 0.75 7.33", "Al 1.76 6.59 7.33", "N 0.86 8.27 7.33", "N 8.28 0.95 7.32", "Al -0.97 5.13 7.32", "N -1.87 6.80 7.32", "Al 4.49 8.05 7.32", "N 5.94 5.34 7.32", "N 3.21 3.88 7.32", "N 0.47 2.42 7.32"]}, "run_times": ["r²SCAN+rVV10 relaxation of the starting surface in our DFT code, with other functionals' single points (96 atoms): 544 s on 16 vCPUs (Intel Xeon).", "r²SCAN+rVV10 relaxations of a gas in our DFT code, with other functionals' single points, 3 runs (1 to 4 atoms): 29 to 164 s each on 8 vCPUs (AMD EPYC).", "relaxations with the treatment undone, on the learned potential PET-MAD-S (1.6): 56 s on 16 vCPUs (Intel Xeon).", "HSE06 single points in our DFT code, from r²SCAN+rVV10's states (96 atoms): 525 s on 32 vCPUs (AMD EPYC 9755).", "basin hopping on the learned potentials PET-MAD-XS and PET-MAD-S (1.6), 2 runs (114 atoms): 3,340 to 4,689 s each on 16 vCPUs (AMD EPYC, Intel Xeon).", "random changes to structures, with no calculation, 2 runs: 6 to 10 s each on 4 vCPUs (AMD EPYC, Intel Xeon).", "relaxations with a learned potential, and not DFT, 4 runs (114 atoms): 1 to 41 s each on one shared H100.", "r²SCAN+rVV10 relaxations of a coverage's candidates in our DFT code, with other functionals' single points, 2 runs (114 atoms): 633 to 1,981 s each on 16 vCPUs (Intel Xeon, Intel Xeon 6975P-C).", "r²SCAN+rVV10 relaxations of the surfaces that products leave behind, in our DFT code, with other functionals' single points (110 atoms): 328 s on 16 vCPUs (Intel Xeon).", "HSE06 single points in our DFT code, from r²SCAN+rVV10's states (114 atoms): 34 s on one H100."]}